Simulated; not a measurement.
{"formula": "YCu2Sn2", "space_group": "P2_1/m", "property": "electric field gradients and quadrupole couplings", "method": {"name": "r²SCAN", "program": "dft", "known_error": "In our tests on 74 crystals, 83 quadrupole couplings of various elements lay typically 10% from the measured ones, and within 25% four times in five, though small ones can be far off."}, "notes": ["The gradients are for atoms at rest. Vzz is the tensor's principal value of largest size. A coupling is the size of eQVzz/h, for the isotope's tabulated quadrupole moment Q (Stone, IAEA, INDC(NDS)-0833, 2021). A site's number counts its element's sites in the structure's order.", "Spin–orbit coupling is left out, which can move the gradients at and beside Sn. In our tests it moved some heavy elements' by next to nothing, and Bi's in Bi₂Se₃ by over half.", "The remaining notes are on the crystal's structure and ground state.", "r²SCAN puts grey tin, the reference for Sn, about 0.1 eV per atom too far below white tin, the metal (against the real difference in Mehl et al., arXiv:2010.07168). So a metal's formation energy can be about 0.1 eV too high for each Sn atom, as our fit to measured intermetallics also finds, with a wide scatter. That changes its energy above the hull only where elemental Sn is a competing phase."], "caution": "Some of these results are doubtful; see the notes after them.", "values": {"sites": {"Y": {"Vzz_1e21_V_per_m2": 2.29, "asymmetry": 0.34}, "Cu1": {"Vzz_1e21_V_per_m2": 0.71, "asymmetry": 0.99, "isotope": "63Cu", "quadrupole_coupling_size_MHz": 3.79, "highest_NQR_line_MHz": 2.18}, "Cu2": {"Vzz_1e21_V_per_m2": 1.21, "asymmetry": 0.41, "Vzz_axis": "at 23° to its shortest bond (to Sn)", "isotope": "63Cu", "quadrupole_coupling_size_MHz": 6.44, "highest_NQR_line_MHz": 3.31}, "Sn1": {"Vzz_1e21_V_per_m2": -7.14, "asymmetry": 0.16}, "Sn2": {"Vzz_1e21_V_per_m2": -14.5, "asymmetry": 0.58}}}, "structure": {"cell": {"a": 4.55, "b": 4.239, "c": 10.492, "beta": 92.53}, "sites": [["Y", "2e", 0.2194, 0.25, 0.2386], ["Cu", "2e", 0.2517, 0.25, 0.6397], ["Cu", "2e", 0.8321, 0.25, 0.9932], ["Sn", "2e", 0.3163, 0.25, 0.8778], ["Sn", "2e", 0.7445, 0.25, 0.5075]], "relaxed_in": "r²SCAN", "starting_structure": "a calculated one from the Alexandria database"}, "ground_state": {"method": "r²SCAN", "program": "dft", "energy_above_hull_meV_per_atom": 41, "magnetic_order": "none"}, "notes_on_the_results": {"notes": ["By Löwdin's projections, Cu1's d orbitals hold 9.74 electrons, and dxy + dx²−y² − (dxz + dyz)/2 − dz² is 0.00, with z along the axis of Vzz; Cu2's d orbitals hold 9.74 electrons, and dxy + dx²−y² − (dxz + dyz)/2 − dz² is 0.00, with z along the axis of Vzz. These counts move charge from anions to cations, so they compare only between sites with like neighbours, and to about 0.03 electron. A positive imbalance makes Vzz more positive, but uneven p orbitals, which aren't counted, often outweigh it.", "At Y, Sn1 and Sn2, a coarser mesh of k-points may change the gradient by up to a quarter, or by 0.04 × 10²¹ V/m² where it is small.", "Where the asymmetry is near 1, Vzz's sign and axis say little."]}, "run_times": {"this_property": ["r²SCAN single point with electric field gradients, 2 runs (10 atoms): 33 s (924 k-points) and 72 s (1,980 k-points) on 16 vCPUs (Intel Xeon).", "r²SCAN single point (10 atoms, 432 k-points): 37 s on 16 vCPUs (Intel Xeon).", "Together these used 38 vCPU-minutes."]}}